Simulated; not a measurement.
{"formula": "CsMgRhF6", "space_group": "Imma", "property": "Bader charges", "method": {"name": "r²SCAN, with Bader's analysis of the density", "program": "our DFT code", "known_error": "In our tests on over 100 crystals, our DFT code's and VASP's mean charges of an element differed by 0.01 e in the median, and by about 0.3 e at most, in perchlorates, where our DFT code's match a calculation with all the electrons."}, "notes": ["Sites are numbered by element in the order of the structure's list, and are given only where an element's atoms differ by 0.05 e or more.", "A Bader charge is not an oxidation state: in a salt it's usually smaller, and in an alloy it also counts how the atoms share the space.", "Our own script averages the atoms' charges, and gives any maximum of the density on a bond between two like atoms of a non-metal or metalloid to those atoms.", "The remaining notes are on the crystal's structure and ground state.", "In our tests on compounds of Rh, Ir, Pd, Pt or Au with oxygen or a halogen, the gap in r²SCAN was typically 30 to 50% narrower than HSE06's, which may itself be too wide."], "values": {"mean_charges_e": {"Cs": 0.95, "Mg": 1.8, "Rh": 1.69, "F": -0.74}, "charges_of_unlike_sites_e": {"F1": -0.62, "F2": -0.89, "F3": -0.73}, "mean_basin_volumes_Å3": {"Cs": 37.1, "Mg": 4.4, "Rh": 12.0, "F": 14.3}}, "structure": {"cell": {"a": 7.274, "b": 7.319, "c": 10.455}, "sites": [["Cs", "4e", 0, 0.25, 0.6422], ["Mg", "4a", 0, 0, 0], ["Rh", "4c", 0.25, 0.25, 0.25], ["F", "4e", 0, 0.25, 0.3278], ["F", "4e", 0, 0.25, 0.9405], ["F", "16j", 0.1964, 0.0513, 0.1281]], "relaxed_in": "r²SCAN", "starting_structure": "a calculated one from the Alexandria database"}, "ground_state": {"method": "r²SCAN", "program": "our DFT code", "energy_above_hull_meV_per_atom": 0, "magnetic_order": "none"}, "run_times": {"this_property": ["Our DFT code, r²SCAN single point with Bader charges (18 atoms, 5×5×5 k-mesh): 29 s on 4 vCPUs (Intel Xeon)."]}}